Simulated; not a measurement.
{"formula": "CaPdTeO6", "space_group": "P-31c", "property": "Seebeck coefficient against doping and temperature", "of": {"carriers": "electrons"}, "method": {"name": "Boltzmann equation at a constant relaxation time, on r²SCAN's bands with spin–orbit coupling", "program": "The DFT code and BoltzTraP2 26.3.1", "known_error": "In our only tests with gaps over 1 eV in r²SCAN, on three oxides and TiCoSb, whose gaps reach 2.2 eV, it fell short of all 14 measured coefficients, typically by a third. Our checks add no k-points between the lines that a note describes, so a value can occasionally be off by several times what they show, above all where many bands cross near an edge, as in a supercell."}, "notes": ["Each mass is that of one parabolic band with as many electrons and the same conductivity or Seebeck coefficient.", "The values without an axis are for grains of all orientations side by side.", "While one sign of carrier conducts, the coefficient depends on how the relaxation time changes with energy, and not on its length. The second set of values has scattering in proportion to the density of states, which in doped crystals missed measurements by more, nearly always falling short, and sometimes had the wrong sign.", "Doping only moves the Fermi level in the static crystal's bands, which is crude at 10²¹ per cm³. Phonon drag and polarons are left out, and whether the crystal can be so doped or so heated isn't calculated.", "The remaining notes are on the crystal's structure and ground state.", "In our tests on compounds of Rh, Ir, Pd, Pt or Au with oxygen or a halogen, the gap in r²SCAN was typically 30 to 50% narrower than HSE06's, which may itself be too wide."], "caution": "Some of these results are doubtful; see the notes after them.", "structure": {"cell": {"a": 5.162, "c": 10.092}, "sites": [["Ca", "2b", 0, 0, 0], ["Pd", "2c", "1/3", "2/3", 0.25], ["Te", "2d", "2/3", "1/3", 0.25], ["O", "12i", 0.0092, 0.3695, 0.6432]], "relaxed_in": "r²SCAN", "starting_structure": "a calculated one from the Alexandria database"}, "values": {"net_doping_per_cm3": [1e+18, 1e+19, 1e+20, 1e+21], "seebeck_coefficient_microvolt_per_K": {"300 K": [-790, -592, -393, -193], "600 K": [-829, -630, -431, -230], "900 K": [-846, -648, -449, -249]}, "seebeck_coefficient_with_scattering_by_density_of_states_microvolt_per_K": {"300 K": [-778, -580, -381, -183], "600 K": [-829, -631, -432, -233], "900 K": [-852, -654, -455, -256]}, "seebeck_coefficient_by_axis_microvolt_per_K": {"a": {"300 K": [-792, -593, -395, -194], "600 K": [-830, -631, -432, -231], "900 K": [-847, -649, -450, -249]}, "c": {"300 K": [-760, -561, -363, -167], "600 K": [-805, -607, -408, -208], "900 K": [-825, -627, -428, -227]}}, "conductivity_over_relaxation_time_1e18_per_ohm_m_s": {"300 K": [0.0052, 0.052, 0.52, 5.3], "600 K": [0.0046, 0.046, 0.46, 4.5], "900 K": [0.0039, 0.039, 0.39, 3.8]}, "conductivity_over_relaxation_time_by_axis_1e18_per_ohm_m_s": {"a": {"300 K": [0.0075, 0.075, 0.75, 7.6], "600 K": [0.0067, 0.067, 0.67, 6.5], "900 K": [0.0057, 0.057, 0.56, 5.5]}, "c": {"300 K": [0.00072, 0.0072, 0.072, 0.66], "600 K": [0.00052, 0.0052, 0.052, 0.49], "900 K": [0.0004, 0.004, 0.039, 0.37]}}, "fermi_level_above_the_conduction_band_bottom_eV": {"300 K": [-0.18, -0.12, -0.06, 0.01], "600 K": [-0.4, -0.28, -0.16, -0.04], "900 K": [-0.64, -0.46, -0.28, -0.09]}, "conductivity_mass_in_electron_masses": {"300 K": [5.4, 5.4, 5.4, 5.4], "600 K": [6.1, 6.1, 6.1, 6.2], "900 K": [7.2, 7.2, 7.2, 7.5]}, "seebeck_mass_in_electron_masses": {"300 K": [10, 10, 9.9, 9.1], "600 K": [6.7, 6.7, 6.7, 6.2], "900 K": [5.1, 5.1, 5.1, 4.8]}, "highest_power_factor_over_relaxation_time_1e10_W_per_m_K2_s": {"300 K": 20, "600 K": 24, "900 K": 23}, "doping_at_that_power_factor_per_cm3": {"300 K": 1e+21, "600 K": 1e+21, "900 K": 1e+21}, "seebeck_coefficient_at_that_power_factor_microvolt_per_K": {"300 K": -193, "600 K": -230, "900 K": -249}, "gap_of_these_bands_eV": 2.23}, "ground_state": {"method": "r²SCAN", "program": "dft", "energy_above_hull_meV_per_atom": 0, "magnetic_order": "none"}, "notes_on_the_results": {"notes": ["The electrons are so heavy that they may hop rather than move in bands, which the calculation assumes.", "The bands have a gap of 2.23 eV, against a gap of 2.24 eV without spin–orbit coupling.", "Within 0.3 eV of their bottom, the conduction bands have minima at a point near k = (0.67, −0.33, 0.33) (2 valleys) and at K (2 valleys, 0.01 eV higher). Here k is in the reciprocal axes of the conventional cell. Valleys with a barrier of under 15 meV between them count as one. Where two bands cross, the interpolation can make the crossing look like a valley.", "The sums count the calculated bands' states within 1.2 eV of the band edges, with BoltzTraP2's limit on the Fermi function's argument (fd._FD_XMAX) set to 60. For the second set, our script finds the mean squared velocity at each energy in bins of 0.005 meV, on up to eight randomly shifted k-meshes.", "BoltzTraP2 interpolated the bands from 150 k-points that symmetry leaves distinct, and misses further points near the edges by about 1 meV. The crystal's lattice planes lie up to 10.1 Å apart, so each k-point near a band edge was put on a line of 16 across the zone, at right angles to those planes. As a check, the sums were repeated with lines of half as many, and with a Fourier series that is smoother from one line to the next, each time with other random shifts. That changes the given tables of Seebeck coefficients and conductivities by 5% or less, with a coefficient's size taken as at least 86 μV/K and at most 500.", "The highest power factor is sought among the dopings of 10¹⁷ to 10²¹ per cm³ that give the coefficient the carriers' own sign, and leave the Fermi level within 0.5 eV of the gap. At 300, 600 and 900 K it is still rising at one of those limits."]}, "run_times": {"this_property": ["r²SCAN+SOC single point with band energies, 2 runs (18 atoms, 48 k-points): 15 s (bands at 28 k-points) and 25 s (bands at 39 k-points) on 16 vCPUs (AMD EPYC).", "r²SCAN+SOC single point with band energies (18 atoms, 48 k-points, bands at 117 k-points): 2.9 min on 16 vCPUs (Intel Xeon).", "BoltzTraP2, band interpolation and Boltzmann transport, 3 runs (18 atoms, 14 bands): from 16 s (150 irreducible k-points) to 17 s (78 irreducible k-points) on 4 vCPUs (AMD EPYC), summing to 50 s.", "BoltzTraP2, band interpolation and search for valleys (18 atoms, 14 bands, 39 irreducible k-points): 2 s on 4 vCPUs (Intel Xeon).", "Together these used 60 vCPU-minutes."]}}